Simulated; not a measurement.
{"formula": "Al2Se2S", "space_group": "I4_1md", "property": "band gap under pressure", "method": {"name": "r²SCAN+rVV10, from cells of slightly less and more volume with the shape and atoms relaxed, at 0 K", "program": "dft", "known_error": "In our tests of r²SCAN on nine mostly stiff crystals without moments, the gap's dE/d ln V was on average 1.0 eV from the measured one and its dE/dP 7 meV per GPa, though a soft crystal's error per GPa can be many times that."}, "notes": ["The remaining notes are on the crystal's structure and ground state.", "The gap in r²SCAN+rVV10 is typically 20 to 30% too narrow, by our tests."], "values": {"gap_slope_with_pressure_meV_per_GPa": -78.8, "gap_slope_with_log_volume_eV": 2.38, "least_direct_gap_slope_with_log_volume_eV": 2.38, "hydrostatic_bulk_modulus_GPa": 30.2}, "structure": {"cell": {"a": 6.949, "c": 11.098}, "sites": [["Al", "8b", 0, 0.234, 0], ["Se", "8b", 0, 0.244, 0.2166], ["S", "4a", 0, 0, 0.6409]], "relaxed_in": "r²SCAN+rVV10", "starting_structure": "a calculated one from the Open Quantum Materials Database"}, "ground_state": {"method": "r²SCAN+rVV10", "program": "dft", "energy_above_hull_meV_per_atom": 64, "band_gap_eV": 3.02, "magnetic_order": "none"}, "notes_on_the_results": {"notes": ["With 2% less and more volume (steps of 0.02 in ln V), and the shape and atoms relaxed, the pressure changes by +0.62 and −0.59 GPa, which is a bulk modulus of 30.2 GPa. Each 1% of volume changes a by 0.26% and c by 0.48%.", "The r²SCAN+rVV10 gap changes by −51 meV when squeezed and by +44 meV when stretched, so dE/d ln V is 2.38 eV and dE/dP is −78.8 meV per GPa.", "The gap stays direct, so the least direct gap has nearly the same slope."]}, "run_times": {"this_property": ["r²SCAN+rVV10 relaxation in a fixed cell, 5 runs (10 atoms, 144 k-points): from 8 s (1 step) to 17 s (5 steps) on 16 vCPUs, summing to 63 s.", "r²SCAN+rVV10 single point with band energies, 3 runs (10 atoms, bands at 32 k-points): from 12 s (32 k-points) to 15 s (75 k-points) on 4 vCPUs (AMD EPYC), summing to 40 s.", "Together these used 19 vCPU-minutes."]}}